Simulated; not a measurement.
{"formula": "LaCuPO", "space_group": "P4/nmm", "property": "optical response and colour of a metal", "method": {"name": "r²SCAN", "program": "dft", "known_error": "In our tests on 21 metals, its reflectance near 633 nm missed the measured one by 4 percentage points in the median, but by 19 to 28 in copper, TiN and AuAl₂, and in an earlier test by 38 in VN."}, "notes": ["The spectrum is that of independent particles, without local fields or spin–orbit coupling. The free electrons' damping isn't calculated, but taken as 0.1 eV. The transitions between bands are smeared by 0.1 eV, and their lifetimes, which would smooth peaks and dips, are left out.", "A reflectance is a flat surface's at normal incidence, and the colour is that of its mirror reflection in daylight. They and ε are means over polarisations. The film is free-standing and has that mean ε, and the sunlight is AM1.5G. The sphere is far smaller than the wavelength, and a value for a range is a mean over photon energy. The dip is the lowest clear local minimum from 390 to 750 nm, and its place is only rough.", "r²SCAN puts the filled d bands of Cu too high, so any transitions from them begin too low, in a true metal by some tenths of an eV. r²SCAN misplaces the f levels of La, so the transitions from or to them are unreliable.", "The lowest plasmon is taken as the first energy at which ε₁ rises through zero with an ε₂ under 2, or under 5 if that zero is sharp. The strongest peak of energy loss can lie far higher.", "The remaining notes are on the crystal's structure and ground state.", "r²SCAN binds monovalent Cu in oxides too weakly against divalent Cu and the metal, by about 0.1 eV for each Cu atom in our test against measurement. So it makes Cu₂O unstable against CuO and Cu, though the real one is stable."], "structure": {"origin_choice": 2, "cell": {"a": 4.033, "c": 8.398}, "sites": [["La", "2c", 0.25, 0.25, 0.3519], ["Cu", "2a", 0.75, 0.25, 0], ["P", "2c", 0.25, 0.25, 0.8586], ["O", "2b", 0.75, 0.25, 0.5]], "relaxed_in": "r²SCAN", "starting_structure": "a calculated one from the Alexandria database"}, "values": {"unscreened_plasma_energy_of_free_electrons_eV": 3.41, "least_unscreened_plasma_energy_over_polarisations_eV": 0.64, "polarisation_of_plasmon_and_onset": "across c", "lowest_plasmon_eV": 1.45, "interband_onset_eV": null, "width_of_clear_window_above_plasmon_eV": 0.44, "reflectance_percent": {"450 nm": 23, "550 nm": 27, "633 nm": 26, "650 nm": 24}, "permittivity_at_633_nm": {"ε1": 8.9, "ε2": 2.3}, "dip_in_reflectance": {"wavelength_nm": 450, "reflectance_percent": 23}, "interband_ε2": {"0.5 eV": 10, "0.75 eV": 1.8, "1 eV": 0.3, "1.25 eV": 0.33, "1.5 eV": 0.38, "2 eV": 2.7, "3 eV": 3.8, "5 eV": 5.0}, "colour_CIELAB": {"L*": 59, "a*": -4, "b*": 3, "C*": 5}, "sunlight_absorbed_by_an_opaque_piece_percent": 63, "daylight_through_a_10_nm_film_percent": 58, "width_of_hyperbolic_range_eV": 1.08, "absorption_of_a_small_sphere_in_water_um2_per_um3": {"400 to 700 nm": 7.0, "700 to 1350 nm": 14}, "mean_interband_ε2_from_800_to_2500_nm": 1.6}, "ground_state": {"method": "r²SCAN", "program": "dft", "energy_above_hull_meV_per_atom": 30, "magnetic_order": "none"}, "notes_on_the_results": {"notes": ["The free electrons' plasma energy is 3.41 eV (4.1 across c and 0.6 along c). The plasmon is given for light polarised across c, where the crystal conducts best. With the transitions between bands, the lowest plasmon lies at 1.45 eV, where that polarisation's ε₁ rises through zero and ε₂, with the free electrons' part, is 0.80. By axis, the lowest plasmons are: 1.45 eV across c and none under 8 eV (a zero at 0.16 eV is too damped) along c.", "Up to 8 eV, the mean ε₂ of the transitions between bands has local peaks of 6.3 at 2.5 eV, 12 at 3.6 eV and 8.2 at 6.3 eV. For light polarised across c, the ε₂ of the transitions between bands is already over 1 at 0.3 eV, the lowest energy that is looked at, so no onset is given. But it falls under 1 higher up. Counting only energies below 5 eV, it stays there longest from 0.80 eV, and that stretch ends at 1.88 eV. It stays under 1 from the plasmon up to 1.88 eV, which is a clear window of 0.44 eV.", "At 633 nm, depending on the polarisation, it reflects 22% across c and 32% along c, a contrast of 9 points by the unrounded values.", "Between 0.5 and 5 eV, a small sphere of it in water absorbs with its most prominent peak at 1.25 eV, where its cross-section for each volume is 82 μm² per μm³ and ε is −3.5 + 1.1i for the polarisation that absorbs most. The sphere's plasmon needs ε₁ near −3.5 and a small ε₂.", "From 0.3 eV, the lowest energy that is looked at, to 1.38 eV the crystal is hyperbolic: ε₁ is negative for one polarisation and positive for another, and in both larger in size than ε₂. The loss matters least at 0.92 eV, where ε is −15 + 2.4i across c and 7.7 + 0.52i along c. Its upper end is set by the negative ε₁, and just beyond it ε is −0.87 + 0.87i across c."]}, "run_times": {"this_property": ["r²SCAN single point with independent-particle optics (8 atoms, 432 k-points, 107 bands, k·p interpolation between the k-points): 63 s on 4 vCPUs (AMD EPYC)."]}}